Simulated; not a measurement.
{"material": "amorphous Si₆₄Ca₃₆ oxynitride with 29% N", "nominal_atomic_percent": {"Ca": 14.8, "N": 17.08, "O": 41.81, "Si": 26.31}, "how_its_cells_were_made": "The learned potential PET-MAD-S 1.6 cooled 6 melts of about 98 atoms (starting temperature 4000 to 4200 K) at 87 to 92 K/ps, with its pressure corrected to DFT's, to 45% of their starting temperature, and then to 300 K in a few ps. VASP, in r²SCAN+rVV10 without spin, then relaxed each glass's atoms and volume at 0 K. Springs kept the hot anions from pairing. So fast a quench leaves more disorder than a real glass has, and the composition may really crystallise or unmix.", "cells": 6, "density": {"method": "The volume that VASP's r²SCAN+rVV10 gave after the learned potential's quench.", "known_error": "It was 4% from the measured density (root mean square) in 45 oxide glasses and dense films.", "g_per_cm3": 2.8}, "thermal_conductivity": {"method": "Calculated by the harmonic theory of Allen and Feldman, in r²SCAN+rVV10 without spin, by our plane-wave PAW DFT code. That relaxed each cell's atoms again at its volume, to 0.003 eV/Å, and found its force constants by perturbation theory, at 500 eV and Γ. They were interpolated to 4×4×4 wavevectors, with the long-ranged forces of the Born charges. A mode's diffusivity sums its couplings to the others by the heat flux, and we gave that sum's delta function a Gaussian's standard deviation of 1.4 to 1.5 meV, which is four spacings of the lower half of the modes. The modes have Bose–Einstein statistics, and the structure is frozen at every temperature. Anharmonicity, the long free paths of sound waves, any electrons' heat and a film's interfaces are left out.", "known_error": "It usually reads low, and it failed its check on films. For about 55 bulk oxide glasses at room temperature, it gave a median 0.8 of the measured value, and 0.65 to 1.1 for eight in ten. About a quarter of those were measured as diffusivities, which we multiplied by our own heat capacities. For 19 oxide and nitride films the median was 0.8 too, but that range was 0.5 to 1.6, and it predicted the changes between one laboratory's films no better than assuming none. In–Zn and In–Ga–Zn oxides read 0.45 to 0.75, and no oxide of Hf or Zr could be checked. Other temperatures are nearly unchecked, and the cold values can be much lower still, as Si₃N₄'s was at 100 K.", "numerical_tests": "In tests on three to fourteen oxide cells each, other k-points, a higher cutoff or HSE06 moved the value at 300 K by under 2%. Twice the atoms moved Al₂O₃'s by 2%, and SiO₂'s by −1 ± 8%. VASP's force constants, with our own sum, agreed within 3% in two cells.", "cautions": ["Some of these results are doubtful; see the notes after them."], "at_300_k_w_per_m_k": 0.882, "its_standard_error_over_the_cells": 0.02, "by_cell_at_300_k_w_per_m_k": {"1": 0.9, "2": 0.907, "3": 0.965, "4": 0.828, "5": 0.851, "6": 0.84}, "thermal_diffusivity_at_300_k_mm2_per_s": 0.439, "by_temperature_w_per_m_k": {"100 K": 0.444, "150 K": 0.62, "200 K": 0.739, "250 K": 0.821, "300 K": 0.882, "400 K": 0.962, "500 K": 1.01, "600 K": 1.04}, "notes_on_the_results": {"cautions": ["In cell 1, some interpolated modes away from Γ are imaginary, and are left out."]}}, "minimum_thermal_conductivity": {"method": "Cahill and Pohl's formula, for comparison, with the speeds of sound from Voigt's averages of VASP's r²SCAN+rVV10 elastic constants. For those a learned potential proposed how the ions follow a strain.", "known_error": "For about 75 oxides and nitrides, the value at 300 K was a median 1.0 times the measured one, and 0.7 to 1.6 for eight in ten. Such cells' Young's moduli average about a fifth under the measured ones, so the speeds are probably a tenth low.", "longitudinal_and_transverse_speeds_km_per_s": [6.48, 3.56], "at_300_k_w_per_m_k": 1.1, "at_high_temperature_w_per_m_k": 1.3}, "thermodynamics": {"method": "Our harmonic sums over the same r²SCAN+rVV10 modes of our DFT code, at constant volume.", "known_error": "They weren't checked against measurements. They leave out anharmonicity, expansion, the glass transition and the configurational entropy.", "heat_capacity_j_per_g_k": {"100 K": 0.264, "150 K": 0.415, "200 K": 0.537, "250 K": 0.636, "300 K": 0.717, "400 K": 0.834, "500 K": 0.911, "600 K": 0.962}, "vibrational_entropy_at_300_k_j_per_k_and_mole_of_atoms": 15.4, "zero_point_energy_mev_per_atom": 92.2}, "vibrations": {"method": "Our sums over the same harmonic r²SCAN+rVV10 modes and Allen–Feldman diffusivities of our DFT code, with the cells pooled. A participation ratio is 1 where all atoms share a mode's energy equally.", "known_error": "They weren't checked against measurements. In four cells of various glasses, VASP's wavenumbers agreed within about 5 cm⁻¹ (root mean square). So small a cell describes the lowest band poorly, and overstates a localised mode's participation ratio.", "columns": ["per cent of the modes", "their mean diffusivity in mm²/s", "per cent of the conductivity at 300 K", "their mean participation ratio at Γ", "per cent of the infrared intensity at Γ, by the Born charges of every cell"], "by_wavenumber_per_cm": {"0 to 100": [5.2, 0.871, 16.0, 0.27, 0.7], "100 to 200": [14.5, 0.608, 29.8, 0.33, 3.2], "200 to 300": [15.1, 0.484, 23.1, 0.41, 5.4], "300 to 400": [12.9, 0.373, 13.6, 0.45, 5.8], "400 to 500": [11.9, 0.307, 8.9, 0.43, 8.9], "500 to 600": [7.1, 0.23, 3.4, 0.35, 4.8], "600 to 700": [5.1, 0.164, 1.4, 0.25, 4.4], "700 to 800": [5.6, 0.139, 1.0, 0.22, 7.7], "800 to 900": [5.9, 0.121, 0.7, 0.16, 16.4], "900 to 1000": [7.1, 0.178, 1.0, 0.17, 20.9], "1000 to 1100": [6.2, 0.22, 0.8, 0.15, 15.5], "1100 to 1200": [2.8, 0.195, 0.3, 0.08, 5.0], "1200 to 1300": [0.4, 0.068, 0.0, 0.03, 1.0], "1300 to 1400": [0.1, 0.019, 0.0, 0.02, 0.2]}}, "dielectric_response": {"method": "Perturbation theory in r²SCAN+rVV10 by our DFT code, on a shifted 2×2×2 mesh, with the ions' part from the harmonic modes at Γ. One soft mode can dominate that part in a cell, so these are medians over every cell.", "known_error": "These weren't themselves checked against measurements. In 356 oxide cells both constants were a median 2% above those of a method in VASP, whose static constant erred by about 25% against measured oxides. That one was 1.6 to 1.8 times too high for five of nine films with much La or Zr, and only 0.4 to 0.6 of the four highest measured constants, those of Nb₂O₅, SrTa₂O₆, LaLuO₃ and a bismuth borate.", "electronic_dielectric_constant": 2.99, "static_dielectric_constant": 8.96, "mean_born_charges_e": {"Ca": 2.39, "N": -2.18, "O": -1.88, "Si": 3.05}}, "run_times": ["r²SCAN+rVV10 relaxation, perturbation theory with a field and Allen–Feldman sums in our DFT code, 6 runs (95 to 102 atoms): 407 to 555 s each on 16 vCPUs (AMD EPYC)."]}